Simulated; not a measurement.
{"formula": "Sr2NiPd3As4", "space_group": "P-4m2", "property": "optical response and colour of a metal", "method": {"name": "r²SCAN", "program": "dft", "known_error": "In our tests on 21 metals, its reflectance near 633 nm missed the measured one by 4 percentage points in the median, but by 19 to 28 in copper, TiN and AuAl₂, and in an earlier test by 38 in VN."}, "notes": ["The spectrum is that of independent particles, without local fields or spin–orbit coupling. The free electrons' damping isn't calculated, but taken as 0.1 eV. The transitions between bands are smeared by 0.1 eV, and their lifetimes, which would smooth peaks and dips, are left out.", "A reflectance is a flat surface's at normal incidence, and the colour is that of its mirror reflection in daylight. They and ε are means over polarisations. The film is free-standing and has that mean ε, and the sunlight is AM1.5G. The sphere is far smaller than the wavelength, and a value for a range is a mean over photon energy.", "The lowest plasmon is taken as the first energy at which ε₁ rises through zero with an ε₂ under 2, or under 5 if that zero is sharp. The strongest peak of energy loss can lie far higher. Over 8 eV ε₁ often grazes zero, so the plasmon can be many eV wide, and another zero could have counted. Its energy hasn't been tested against measurement."], "values": {"unscreened_plasma_energy_of_free_electrons_eV": 3.97, "least_unscreened_plasma_energy_over_polarisations_eV": 1.64, "polarisation_of_plasmon_and_onset": "across c", "lowest_plasmon_eV": 14.82, "interband_onset_eV": null, "reflectance_percent": {"450 nm": 30, "550 nm": 46, "633 nm": 59, "650 nm": 60}, "permittivity_at_633_nm": {"ε1": -5.9, "ε2": 8.8}, "interband_ε2": {"0.5 eV": 77, "0.75 eV": 41, "1 eV": 36, "1.25 eV": 23, "1.5 eV": 12, "2 eV": 8.1, "3 eV": 5.8, "5 eV": 7.4}, "plasmonic_quality_−ε1/ε2_at_633_nm": 0.67, "colour_CIELAB": {"L*": 75, "a*": 4, "b*": 20, "C*": 20}, "sunlight_absorbed_by_an_opaque_piece_percent": 41, "daylight_through_a_10_nm_film_percent": 49, "width_of_hyperbolic_range_eV": 0.0, "absorption_of_a_small_sphere_in_water_um2_per_um3": {"400 to 700 nm": 30, "700 to 1350 nm": 6.6}, "mean_interband_ε2_from_800_to_2500_nm": 34}, "structure": {"cell": {"a": 4.41, "c": 10.002}, "sites": [["Sr", "2g", 0, 0.5, 0.2482], ["Ni", "1a", 0, 0, 0], ["Pd", "1b", 0.5, 0.5, 0], ["Pd", "2g", 0, 0.5, 0.6253], ["As", "1c", 0.5, 0.5, 0.5], ["As", "1d", 0, 0, 0.5], ["As", "2g", 0, 0.5, 0.8792]], "relaxed_in": "r²SCAN", "starting_structure": "a calculated one from the Alexandria database"}, "ground_state": {"method": "r²SCAN", "program": "dft", "energy_above_hull_meV_per_atom": 51, "magnetic_order": "none"}, "notes_on_the_results": {"notes": ["The free electrons' plasma energy is 3.97 eV (4.7 across c and 1.6 along c). The plasmon is given for light polarised across c, where the crystal conducts best. That polarisation's ε₁ first rises through zero at 2.63 eV, but with an ε₂ of 6.0 that is too damped to count as a plasmon. The lowest zero that is sharp, or has little loss, is the plasmon at 14.82 eV.", "Up to 8 eV, the mean ε₂ of the transitions between bands has a local peak of 7.8 at 5.2 eV. For light polarised across c, the ε₂ of the transitions between bands is already over 1 at 0.3 eV, the lowest energy that is looked at, so no onset is given. A clear window, in which it stays under 1 just above the plasmon, is looked for only where the plasmon lies under 5 eV.", "At 633 nm, by axis, ε is −7.2 + 7.9i across c and −3.3 + 11i along c. Depending on the polarisation, it reflects 63% across c and 51% along c, a contrast of 12 points.", "Between 0.5 and 5 eV, a small sphere of it in water absorbs with its most prominent peak at 2.52 eV, where its cross-section for each volume is 40 μm² per μm³ and ε is −1.5 + 5.0i for the polarisation that absorbs most. The sphere's plasmon needs ε₁ near −3.5 and a small ε₂.", "From 6.73 eV to 7.79 eV, ε₁ is negative for one polarisation and positive for another, and that is the widest of several such stretches. But to count as hyperbolic it has to be larger in size than ε₂ in both, and no such range is 0.05 eV wide. Within that stretch it comes nearest at 7.65 eV, where ε is −0.59 + 5.7i across c and 0.64 + 6.2i along c."]}, "run_times": {"this_property": ["r²SCAN single point with independent-particle optics (10 atoms, 294 k-points, 147-point k-mesh for the optics, 165 bands, k·p interpolation between the k-points): 1.7 min on 4 vCPUs (AMD EPYC)."]}}